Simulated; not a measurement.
{"reaction": "[Co(C₂H₈N₂)(H₂O)₄]³⁺ + C₂H₈N₂ ⇌ [Co(C₂H₈N₂)₂(H₂O)₂]³⁺ + 2 H₂O", "what": "Binding of C₂H₈N₂, to give Co(III) with 2 × ethylenediamine, at a net charge of +3", "ligand": {"name": "ethylenediamine", "as_a_neutral_molecule": "C₂H₈N₂", "SMILES_without_its_movable_protons,_and_with_its_donors_numbered": "[NH2:1]CC[NH2:2]"}, "about": "An equilibrium in water at 25 °C and infinite dilution, of the sort that decides what wet etches, cleans and polishes dissolve and keep in solution. A complex here has one central atom, and is given in its lowest form found, with whatever number of bound waters that has. Ions and ligands are crossed to fill series, so many of these species would really precipitate, polymerise or react further, or form too slowly to be seen, and none of that is considered.", "series": ["Binding of C₂H₈N₂, to give M(III) with 2 × ethylenediamine, at a net charge of +3", "Binding of L, with a charge of 0, to give Co(III) with 2 × L, at a net charge of +3", "Binding of C₂H₈N₂, to give Co(III) with n × ethylenediamine, at a net charge of +3"], "method": {"solvent": "There are two models of the water, both inside a continuum. The fuller one gives each solute 12 explicit outer waters, beyond any that are bound to its centre. The other has no outer waters. The continuum has no hydrogen bonds, and hydrates small or highly charged ions too weakly, so without outer waters a reaction that neutralises charge is often too favourable by many powers of ten.", "structures": "The learned potential OrbMol-v2, with a cheap continuum and corrections from DFT, searched the number of bound waters, the donors, the protons' places, the shape and the conformation. The lowest forms were then relaxed in B3LYP-D4 by PySCF, in C-PCM water with SMD's radii, with def2-SVP on H to F, def2-TZVP on heavier atoms (less the main groups' f functions), and diffuse functions on N, chalcogens and halogens. They were ranked by their free energy in ωB97M-V, the main method, less 8 kJ/mol for each bound water, which is our estimate of its gain from outer waters. The lowest was given outer waters, as were any close second and any likely form with one or two more bound waters, which may last only among outer ones. The lowest of those was then taken, by that method and the potential's vibrations, or by DFT's own where those were in doubt. It's used in every method. The model with no outer waters uses the form from which that cluster was begun, which needn't be its own lowest. Except under its clusters, a species is described below as it is with no outer waters.", "outer_waters": "The learned potential searched about 250 arrangements of the outer waters on that form, and B3LYP-D4 relaxed the whole of the likeliest cluster in which the solute keeps its protons and ligands. Its vibrations are from one-sided differences of DFT's forces, less the potential's estimate of their anharmonic error. A solute X has the chemical potential of X(H₂O)₁₂, less that of (H₂O)₁₂ at a twelfth of the liquid's concentration. One minimum so stands for the liquid's many arrangements. Bound waters may come off as it relaxes, which leaves more than 12 outer ones, and those further ones are subtracted at water's own chemical potential. The solute's conformation isn't searched again among the waters, so it may keep an inner hydrogen bond that they would really open. A free ligand, or an ion with only water's ligands, usually has the mean of two or three independent searches. Any CCSD(T) value with outer waters is ωB97M-V's, plus what CCSD(T) changes in the reaction without them, in which each proton is for this counted as H₃O⁺ less H₂O. There is none if a species has another form among the waters.", "free_energies": "All methods share the terms for nuclear motion: a rigid rotor with B3LYP-D4's unscaled harmonic vibrations, from differences of its forces, with Grimme's free-rotor entropy for modes under about 100 cm⁻¹. Small imaginary wavenumbers, which waters' nearly free turns often give, count as real. The terms include the spin's multiplicity and the symmetry number, which for a complex and its clusters is that of its donors on the nearest ideal polyhedron, halved if it's chiral and its ligand isn't. A linear complex has the whole molecule's, if that is larger. Other forms, conformers and orbital degeneracy aren't counted. Solutes are at 1 mol/L, and water is the pure liquid.", "stand_ins": "So it searched again, with a closed-shell element standing in for the centre, for the forms of [Co(C₂H₈N₂)(H₂O)₄]³⁺, and for the forms of [Co(C₂H₈N₂)₂(H₂O)₂]³⁺. DFT relaxed both results with the real element, and the second was taken if it was clearly lower or a new form.", "energies": "Final energies are single points by PySCF, in the def2-TZVPD basis with density fitting, in SMD's continuum of water at 25 °C, with SMD18's radii for Br and I and at least 2 Å for each metal. Elements past Kr have def2's scalar-relativistic core potentials, and there is no other relativity, no spin–orbit coupling and no counterpoise correction. The second continuum is C-PCM, with 1.2 times the van der Waals radii (1.32 Å for H, and at least 2.4 Å for metals) and no surface tensions. The values in a vacuum are on the same structures. There most ions with two or more negative charges don't bind their last electrons, which only the basis holds in. CCSD(T) is a composite estimate of its basis limit in a vacuum, with ωB97M-V's solvation energy added: Hartree–Fock in quadruple zeta, MP2's correlation extrapolated from triple and quadruple zeta (both by PySCF), and Psi4's DLPNO-CCSD(T) less its local MP2 in triple zeta, with its normal cut-offs, but for a tight one on pairs and looser ones on triples. The bases are jun-cc-pV(n+d)Z for H, B to F and Al to Cl, cc-pwCVnZ for the d block, and aug-cc-pwCVnZ less its highest diffuse shell for the heavier p block, with core potentials from Cu on. The d block's outer cores and the heavier p block's d shells are correlated, and other cores are frozen. On 14 small reactions of ours, the local approximation was 0.014 eV (0.6% of their mean size) from canonical CCSD(T) on average, and at most 0.04 eV (3%), and bound every complex a little too weakly.", "water": "With outer waters, a water molecule's chemical potential is the step from (H₂O)₁₂ to (H₂O)₁₃, by the means of about 16 searches of each. Without them, it's that of one molecule in the continuum, at 55.34 mol/L.", "properties": "Charges, spins and Wiberg's bond orders are of ωB97M-V's orbitals in SMD, in intrinsic atomic orbitals that are built on the free atoms' Hartree–Fock orbitals. The frontier levels are that calculation's too, where the lowest empty one is often a diffuse state, and the dipole is about the centre of mass.", "tests": "Of 464 species that were searched again with twice the starts, 13 came out over 14 kJ/mol lower with outer waters, which is 2.5 powers of ten in a constant, and 13 as much higher. The largest fall was 25 kJ/mol. Of 925 searches of outer waters on ions that had several, 1 ended over 25 kJ/mol above their middle one, or the lower of two. Such a stray is left out, but wouldn't be noticed in a complex with a ligand, which nearly always has only one. In 189 reactions with no outer waters, ωB97M-V/def2-QZVPPD was 2.9 kJ/mol from the main method on average (4.2% of their free energies' mean size). In 189 reactions with no outer waters, ωB97M-V by Psi4 was 0.9 kJ/mol from the main method on average (1.3% of their free energies' mean size).", "runs": "The runs below include those on rival forms, whose warnings needn't apply to the forms that are used."}, "doubts": ["Some of these results are doubtful; see the notes after them."], "results": [{"model": "with 12 outer waters", "equation": "[Co(C₂H₈N₂)(H₂O)₄]³⁺ + C₂H₈N₂ ⇌ [Co(C₂H₈N₂)₂(H₂O)₂]³⁺ + 2 H₂O", "known_error": "Against 553 binding constants that were measured, or follow from measured constants, ωB97M-V's values with 12 outer waters were 2.5 powers of ten off on average (50% of their mean size), with a mean error of +1.8. The other methods' average misses were: PBE0-D3(BJ) 3.3, r²SCAN-D4 2.9, CCSD(T) 2.5 (on 131). Between like-charged cases that differ only in the ion or the ligand, the 2741 changes were off by 67% of their measured mean size, and 92% of the 1754 of a power of ten or more had the right sign. Within one oxidation state, the 2708 changes were off by 67% of their measured mean size, and 92% of the 1736 of a power of ten or more had the right sign. The check of ωB97M-V, whose marks were 2 powers of ten, 50% and 85%, was missed. For the 172 with a ligand that we class, like this one, as binding by two donors, the mean error was +2.3, with a standard deviation of 1.8. For the 2 with this ion, the mean error was +4.0. For the 21 with this ligand, the mean error was +2.8, with a standard deviation of 1.6. Too few have this case's charges to give an error for those.", "scatter": "Independent searches of one solute's outer waters scatter by about 6 kJ/mol, which here is a standard deviation of about 1.5 in the value.", "log₁₀ K of binding": {"ωB97M-V": 19.1, "PBE0-D3(BJ)": 19.9, "r²SCAN-D4": 18.2, "CCSD(T)": 21.0}, "agreement": "The 4 methods agree in sign, and span 2.8, or 15% of ωB97M-V's value. They share the structures and the model of the water, whose errors aren't in that spread."}, {"model": "with no outer waters", "equation": "[Co(C₂H₈N₂)(H₂O)₄]³⁺ + C₂H₈N₂ ⇌ [Co(C₂H₈N₂)₂(H₂O)₂]³⁺ + 2 H₂O", "known_error": "Against 553 binding constants that were measured, or follow from measured constants, ωB97M-V's values with no outer waters were 9.3 powers of ten off on average (185% of their mean size), with a mean error of +9.3. The other methods' average misses were: PBE0-D3(BJ) 10.0, r²SCAN-D4 10.1, LC-ωPBE-D3(BJ) 10.4, CCSD(T) 9.1 (on 188). Between like-charged cases that differ only in the ion or the ligand, the 2741 changes were off by 121% of their measured mean size, and 93% of the 1754 of a power of ten or more had the right sign. Within one oxidation state, the 2708 changes were off by 120% of their measured mean size, and 93% of the 1736 of a power of ten or more had the right sign. The check of ωB97M-V, whose marks were 2 powers of ten, 50% and 85%, was missed. For the 172 with a ligand that we class, like this one, as binding by two donors, the mean error was +9.8, with a standard deviation of 4.6. For the 2 with this ion, the mean error was +27.5. For the 21 with this ligand, the mean error was +5.5, with a standard deviation of 1.2. Too few have this case's charges to give an error for those.", "log₁₀ K of binding": {"ωB97M-V": 24.4, "PBE0-D3(BJ)": 26.0, "r²SCAN-D4": 24.8, "LC-ωPBE-D3(BJ)": 28.0, "CCSD(T)": 26.3}, "agreement": "The 5 methods agree in sign, and span 3.6, or 15% of ωB97M-V's value. They share the structures and the model of the water, whose errors aren't in that spread.", "in_another_continuum": {"ωB97M-V in C-PCM": 28.8}}], "free_energy's_parts_kJ_per_mol": {"ωB97M-V energy in a vacuum": -228.3, "ωB97M-V SMD solvation": 91.8, "B3LYP-D4 nuclear motion, with spin and symmetry": -2.6, "total with no outer waters": -139.1, "ωB97M-V change to the model with outer waters": 30.1, "total with 12 outer waters": -109.0}, "species": [{"species": "[Co(C₂H₈N₂)(H₂O)₄]³⁺", "spin": "singlet", "spins_tried": ["singlet", "quintet"], "coordination_number": 6, "shape": "octahedral", "opposite_each_other": ["H₂O and H₂O", "H₂O and amine N of C₂H₈N₂", "H₂O and amine N of C₂H₈N₂"], "bonds_to_the_centre": [{"donor": "amine N of C₂H₈N₂", "B3LYP-D4_lengths_Å": [1.927, 1.927], "ωB97M-V_bond_orders": [0.52, 0.52]}, {"donor": "H₂O", "B3LYP-D4_lengths_Å": [1.93, 1.931, 1.964, 1.966], "ωB97M-V_bond_orders": [0.34, 0.34, 0.27, 0.27]}], "ωB97M-V_charges_e": {"Co": 1.41, "C₂H₈N₂": 0.76, "H₂O, on average": 0.21}, "most_positive_proton": {"on": "O", "ωB97M-V_charge_e": 0.456, "B3LYP-D4_bond_length_Å": 0.975}, "ωB97M-V_levels_eV": {"highest filled": -12.278, "lowest empty": -0.971}, "ωB97M-V_dipole_D": 2.85, "ωB97M-V_SMD_solvation_energy_kJ_per_mol": -1903.2, "CCSD_T1_diagnostic": 0.0267, "B3LYP-D4_zero_point_energy_kJ_per_mol": 587.9, "symmetry_number": 2, "searched": {"relaxations by the learned potential": 528, "constitutions ranked by DFT": 28, "forms that DFT began to relax": 27}, "other_forms": [{"form": "[Co(C₂H₈N₂)(H₂O)₄]³⁺", "spin": "singlet", "shape": "octahedral", "donors": {"amine N of C₂H₈N₂": 2, "H₂O": 4}, "free_energy_above_it_with_no_outer_waters_kJ_per_mol": {"ωB97M-V": 1.0, "PBE0-D3(BJ)": 1.4, "r²SCAN-D4": 1.7, "LC-ωPBE-D3(BJ)": 1.3}}, {"form": "[Co(C₂H₉N₂)(OH)(H₂O)₄]³⁺", "spin": "singlet", "shape": "octahedral", "donors": {"amine N of C₂H₉N₂": 1, "OH": 1, "H₂O": 4}, "the_ligands'_movable_protons_are_on": {"amine N": 1}, "free_energy_above_it_with_no_outer_waters_kJ_per_mol": {"ωB97M-V": 38.4, "PBE0-D3(BJ)": 35.9, "r²SCAN-D4": 29.9, "LC-ωPBE-D3(BJ)": 44.7}}, {"form": "[Co(C₂H₈N₂)(H₂O)₅]³⁺", "spin": "quintet", "shape": "octahedral", "donors": {"amine N of C₂H₈N₂": 1, "H₂O": 5}, "free_energy_above_it_with_no_outer_waters_kJ_per_mol": {"ωB97M-V": 48.8, "PBE0-D3(BJ)": 29.8, "r²SCAN-D4": 98.1, "LC-ωPBE-D3(BJ)": 58.7}}], "its_clusters_with_outer_waters": [{"hydrogen_bonds_given_to_the_outer_waters": 9, "hydrogen_bonds_taken_from_them": 2, "ωB97M-V_charge_on_them_e": 0.71, "B3LYP-D4_bonds_to_the_centre_Å": {"amine N of C₂H₈N₂": [1.936, 1.942], "H₂O": [1.919, 1.939, 1.949, 1.971]}, "ωB97M-V_chemical_potential_less_that_with_no_outer_waters_kJ_per_mol": -75.6}]}, {"species": "C₂H₈N₂", "spin": "singlet", "most_positive_proton": {"on": "N", "ωB97M-V_charge_e": 0.289, "B3LYP-D4_bond_length_Å": 1.022}, "ωB97M-V_most_negative_donor's_charge_e": -0.72, "ωB97M-V_levels_eV": {"highest filled": -8.885, "lowest empty": 1.43}, "ωB97M-V_dipole_D": 0.48, "ωB97M-V_SMD_solvation_energy_kJ_per_mol": -39.3, "CCSD_T1_diagnostic": 0.0093, "B3LYP-D4_zero_point_energy_kJ_per_mol": 288.7, "symmetry_number": 2, "searched": {"relaxations by the learned potential": 132, "constitutions ranked by DFT": 1, "forms that DFT began to relax": 5}, "its_clusters_with_outer_waters": [{"hydrogen_bonds_given_to_the_outer_waters": 0, "hydrogen_bonds_taken_from_them": 2, "ωB97M-V_charge_on_them_e": -0.24, "ωB97M-V_chemical_potential_less_that_with_no_outer_waters_kJ_per_mol": 13.5}, {"hydrogen_bonds_given_to_the_outer_waters": 1, "hydrogen_bonds_taken_from_them": 2, "ωB97M-V_charge_on_them_e": -0.2, "ωB97M-V_chemical_potential_less_that_with_no_outer_waters_kJ_per_mol": 15.6}, {"hydrogen_bonds_given_to_the_outer_waters": 1, "hydrogen_bonds_taken_from_them": 2, "ωB97M-V_charge_on_them_e": -0.24, "ωB97M-V_chemical_potential_less_that_with_no_outer_waters_kJ_per_mol": 13.2}]}, {"species": "[Co(C₂H₈N₂)₂(H₂O)₂]³⁺", "spin": "singlet", "spins_tried": ["singlet", "quintet"], "coordination_number": 6, "shape": "octahedral", "opposite_each_other": ["H₂O and amine N of C₂H₈N₂", "H₂O and amine N of C₂H₈N₂", "amine N of C₂H₈N₂ and amine N of C₂H₈N₂"], "bonds_to_the_centre": [{"donor": "amine N of C₂H₈N₂", "B3LYP-D4_lengths_Å": [1.937, 1.941, 1.968, 1.97], "ωB97M-V_bond_orders": [0.49, 0.49, 0.41, 0.4]}, {"donor": "H₂O", "B3LYP-D4_lengths_Å": [1.981, 1.982], "ωB97M-V_bond_orders": [0.26, 0.26]}], "ωB97M-V_charges_e": {"Co": 1.32, "C₂H₈N₂, on average": 0.66, "H₂O, on average": 0.18}, "most_positive_proton": {"on": "O", "ωB97M-V_charge_e": 0.449, "B3LYP-D4_bond_length_Å": 0.974}, "ωB97M-V_levels_eV": {"highest filled": -11.676, "lowest empty": -0.342}, "ωB97M-V_dipole_D": 3.91, "ωB97M-V_SMD_solvation_energy_kJ_per_mol": -1789.0, "CCSD_T1_diagnostic": 0.0261, "B3LYP-D4_zero_point_energy_kJ_per_mol": 760.5, "symmetry_number": 1.0, "searched": {"relaxations by the learned potential": 790, "constitutions ranked by DFT": 45, "forms that DFT began to relax": 27}, "other_forms": [{"form": "[Co(C₂H₈N₂)₂(H₂O)₂]³⁺", "spin": "singlet", "shape": "octahedral", "donors": {"amine N of C₂H₈N₂": 4, "H₂O": 2}, "free_energy_above_it_with_no_outer_waters_kJ_per_mol": {"ωB97M-V": 0.8, "PBE0-D3(BJ)": 0.4, "r²SCAN-D4": 0.1, "LC-ωPBE-D3(BJ)": 0.6}}], "B3LYP-D4_harmonic_wavenumbers_cm⁻¹": "117 132 136 169 186 189 223 243 269 271 295 312 324 334 364 407 427 459 471 512 529 541 580 588 662 720 734 765 791 804 892 894 906 908 911 1011 1013 1018 1028 1076 1077 1117 1131 1143 1152 1220 1232 1283 1287 1318 1324 1330 1339 1387 1387 1429 1430 1458 1459 1486 1497 1578 1582 1585 1591 1624 1637 3083 3083 3089 3090 3142 3142 3155 3156 3453 3454 3455 3459 3518 3521 3522 3522 3715 3720 3786 3788", "B3LYP-D4_atoms_Å": "Co 0.000 0.000 0.000; N 1.551 -0.187 -1.153; C 1.328 -1.306 -2.111; C -0.115 -1.223 -2.563; N -0.944 -1.093 -1.336; H 2.392 -0.367 -0.594; H 1.738 0.680 -1.667; H 2.028 -1.227 -2.955; H 1.520 -2.247 -1.580; H -0.281 -0.331 -3.183; H -0.410 -2.110 -3.141; H -1.095 -2.016 -0.914; H -1.874 -0.726 -1.564; N 0.944 1.147 1.293; C 0.429 2.537 1.173; C 0.219 2.800 -0.304; N -0.555 1.650 -0.848; H 0.815 0.793 2.247; H 1.955 1.130 1.123; H 1.134 3.254 1.616; H -0.521 2.594 1.719; H 1.180 2.843 -0.835; H -0.322 3.741 -0.482; H -1.551 1.763 -0.627; H -0.489 1.631 -1.871; O -1.611 0.126 1.148; O 0.555 -1.668 0.912; H -1.488 -0.148 2.074; H -2.398 -0.353 0.837; H -0.082 -1.998 1.570; H 1.417 -1.660 1.364", "its_clusters_with_outer_waters": [{"hydrogen_bonds_given_to_the_outer_waters": 7, "hydrogen_bonds_taken_from_them": 0, "ωB97M-V_charge_on_them_e": 0.49, "B3LYP-D4_bonds_to_the_centre_Å": {"amine N of C₂H₈N₂": [1.946, 1.949, 1.967, 1.971], "H₂O": [1.94, 1.955]}, "ωB97M-V_chemical_potential_less_that_with_no_outer_waters_kJ_per_mol": -49.5}], "the_first_cluster's_B3LYP-D4_atoms_Å": "Co 0.000 0.000 0.000; N 1.215 0.265 -1.497; C 0.834 -0.652 -2.599; C -0.681 -0.646 -2.678; N -1.191 -0.875 -1.304; H 2.187 0.111 -1.183; H 1.181 1.232 -1.833; H 1.294 -0.333 -3.545; H 1.205 -1.655 -2.350; H -1.044 0.335 -3.019; H -1.056 -1.412 -3.371; H -1.196 -1.878 -1.099; H -2.167 -0.561 -1.201; N 1.172 0.936 1.272; C 0.600 2.268 1.579; C -0.002 2.810 0.298; N -0.848 1.732 -0.278; H 1.272 0.391 2.132; H 2.120 1.010 0.879; H 1.369 2.944 1.982; H -0.179 2.135 2.342; H 0.785 3.054 -0.430; H -0.599 3.716 0.478; H -1.741 1.678 0.224; H -1.075 1.938 -1.255; O -1.275 -0.296 1.432; O 0.887 -1.709 0.333; H -0.941 -0.478 2.362; H -1.927 -1.016 1.263; H 0.245 -2.430 0.574; H 1.569 -1.707 1.066; O 2.712 -1.907 2.244; H 3.528 -2.101 1.733; H 2.926 -1.107 2.788; O -4.160 1.226 1.839; H -3.911 0.544 2.505; H -3.480 1.912 1.919; O -0.872 -3.601 1.056; H -0.931 -4.427 0.552; H -1.774 -3.202 1.048; O 3.791 0.352 -0.129; H 4.460 0.903 -0.561; H 4.251 -0.486 0.097; O -3.987 -0.172 -0.518; H -4.083 0.419 0.272; H -4.813 -0.085 -1.016; O -3.227 -2.220 1.167; H -3.531 -1.894 2.043; H -3.664 -1.647 0.497; O -0.721 -0.864 3.918; H -0.136 -0.198 4.345; H -0.216 -1.717 3.868; O -3.495 -0.864 3.589; H -4.013 -1.026 4.391; H -2.550 -0.869 3.867; O 4.932 -2.110 0.588; H 4.946 -2.792 -0.103; H 5.820 -2.126 0.979; O 3.310 0.279 3.763; H 2.492 0.634 4.183; H 3.632 0.997 3.197; O 0.570 -3.226 3.460; H 1.407 -2.885 3.075; H 0.036 -3.476 2.676; O 0.933 1.122 4.925; H 0.980 1.221 5.889; H 0.632 1.985 4.597"}], "notes_on_the_results": {"doubts": ["C₂H₈N₂: In a cluster with outer waters: It has an imaginary wavenumber of 102i cm⁻¹, which was counted as real, so it may not be a minimum."]}, "run_times": ["a search by a learned potential (OrbMol-v2, with a cheap continuum), with single points and forces by B3LYP-D4 in C-PCM water in PySCF, 2 runs (28 atoms): 662 to 1,526 s each on 8 vCPUs (AMD EPYC).", "relaxation of the likeliest forms by B3LYP-D4 in C-PCM water, in PySCF, 2 runs (28 atoms): 942 to 1,242 s each on 8 vCPUs (AMD EPYC, Intel Xeon).", "a search by a learned potential (OrbMol-v2, with a cheap continuum and a closed-shell stand-in for the centre), with single points and forces by B3LYP-D4 in C-PCM water in PySCF (28 atoms): 889 s on 8 vCPUs (AMD EPYC).", "relaxation of the likeliest forms by B3LYP-D4 in C-PCM water, in PySCF, 4 runs (28 to 37 atoms): 1,479 to 3,539 s each on 16 vCPUs (AMD EPYC, Intel Xeon).", "a search by a learned potential (OrbMol-v2, with a cheap continuum), with single points by B3LYP-D4 in C-PCM water in PySCF, 2 runs (3 to 12 atoms): 18 to 60 s each on 8 vCPUs (AMD EPYC).", "relaxation of the likeliest forms by B3LYP-D4 in C-PCM water, in PySCF, 2 runs (3 to 12 atoms): 17 to 76 s each on 4 vCPUs (AMD EPYC).", "vibrations by B3LYP-D4 in C-PCM water, in PySCF, 2 runs (3 to 12 atoms): 5 to 132 s each on 4 vCPUs (AMD EPYC).", "def2-TZVPD single points in PySCF, in four functionals in SMD water, and in ωB97M-V also in C-PCM and a vacuum, 17 runs (3 to 31 atoms): 11 to 2,197 s each on 4 vCPUs (AMD EPYC, Intel Xeon).", "vibrations by B3LYP-D4 in C-PCM water, in PySCF, 6 runs (25 to 31 atoms): 508 to 1,101 s each on 16 vCPUs (AMD EPYC, Intel Xeon).", "a search of outer waters by a learned potential (OrbMol-v2, with a cheap continuum), 7 runs (48 to 67 atoms): 456 to 1,251 s each on 32 vCPUs (AMD EPYC, Intel Xeon).", "relaxation with outer waters by B3LYP-D4 in C-PCM water, in PySCF, 5 runs (48 to 61 atoms): 734 to 2,237 s each on 16 vCPUs (AMD EPYC, Intel Xeon).", "def2-TZVPD single points in PySCF, in three functionals in SMD water, 4 runs (61 to 67 atoms): 900 to 1,841 s each on 32 vCPUs (AMD EPYC, Intel Xeon).", "vibrations with outer waters by B3LYP-D4 in C-PCM water, in PySCF, 10 runs (48 to 67 atoms): 1,394 to 5,290 s each on 32 vCPUs (AMD EPYC, Intel Xeon).", "def2-TZVPD single points in PySCF, in three functionals in SMD water, 3 runs (48 atoms): 549 to 678 s each on 16 vCPUs (AMD EPYC).", "a search by a learned potential (OrbMol-v2, with a cheap continuum), with single points and forces by B3LYP-D4 in C-PCM water in PySCF, 2 runs (37 atoms): 710 to 1,503 s each on 16 vCPUs (AMD EPYC).", "a search by a learned potential (OrbMol-v2, with a cheap continuum and a closed-shell stand-in for the centre), with single points and forces by B3LYP-D4 in C-PCM water in PySCF (37 atoms): 2,957 s on 16 vCPUs (Intel Xeon).", "def2-TZVPD single points in PySCF, in four functionals in SMD water, and in ωB97M-V also in C-PCM and a vacuum, 3 runs (34 to 37 atoms): 1,520 to 1,873 s each on 8 vCPUs (AMD EPYC).", "relaxation with outer waters by B3LYP-D4 in C-PCM water, in PySCF, 2 runs (67 atoms): 1,889 to 2,421 s each on 32 vCPUs (Intel Xeon)."]}